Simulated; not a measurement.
{"formula": "Lu2SiO5", "space_group": "C2/c", "property": "Seebeck coefficient against doping and temperature", "of": {"carriers": "holes"}, "method": {"name": "Boltzmann equation at a constant relaxation time, on HSE06's bands with spin–orbit coupling, as our own script fitted them to its levels and r²SCAN's", "program": "The DFT code and BoltzTraP2 26.3.1", "known_error": "In our only tests with gaps over 1 eV in r²SCAN, on three oxides and TiCoSb, whose gaps reach 2.2 eV, it fell short of all 14 measured coefficients, typically by a third. Our checks add no k-points between the lines that a note describes, so a value can occasionally be off by several times what they show, above all where many bands cross near an edge, as in a supercell."}, "notes": ["Each mass is that of one parabolic band with as many holes and the same conductivity or Seebeck coefficient.", "While one sign of carrier conducts, the coefficient depends on how the relaxation time changes with energy, and not on its length. The second set of values has scattering in proportion to the density of states, which in doped crystals missed measurements by more, nearly always falling short, and sometimes had the wrong sign.", "The highest power factor is sought among the dopings of 10¹⁷ to 10²¹ per cm³ that give the coefficient the carriers' own sign, and leave the Fermi level within 0.5 eV of the gap.", "Doping only moves the Fermi level in the static crystal's bands, which is crude at 10²¹ per cm³. Phonon drag and polarons are left out, and whether the crystal can be so doped or so heated isn't calculated.", "The remaining notes are on the crystal's structure and ground state.", "The gap in r²SCAN is typically 20 to 30% too narrow, by our tests."], "caution": "Some of these results are doubtful; see the notes after them.", "values": {"net_doping_per_cm3": [1e+18, 1e+19, 1e+20, 1e+21], "seebeck_coefficient_microvolt_per_K": {"300 K": [734, 535, 336, 131], "600 K": [762, 564, 364, 158], "900 K": [775, 577, 378, 172]}, "seebeck_coefficient_with_scattering_by_density_of_states_microvolt_per_K": {"300 K": [763, 565, 367, 166], "600 K": [788, 589, 390, 180], "900 K": [788, 590, 390, 181]}, "seebeck_coefficient_by_axis_microvolt_per_K": {"best conducting": {"300 K": [735, 536, 337, 132], "600 K": [761, 563, 364, 156], "900 K": [772, 573, 374, 167]}, "second": {"300 K": [null, null, null, null], "600 K": [null, null, null, null], "900 K": [null, null, null, null]}, "third": {"300 K": [null, null, null, null], "600 K": [null, null, null, null], "900 K": [null, null, null, null]}}, "conductivity_over_relaxation_time_1e18_per_ohm_m_s": {"300 K": [0.0079, 0.079, 0.78, 7.5], "600 K": [0.007, 0.07, 0.7, 6.7], "900 K": [0.0059, 0.059, 0.59, 5.5]}, "conductivity_over_relaxation_time_by_axis_1e18_per_ohm_m_s": {"best conducting": {"300 K": [0.023, 0.23, 2.3, 22], "600 K": [0.021, 0.21, 2.1, 20], "900 K": [0.017, 0.17, 1.7, 16]}, "second": {"300 K": [null, null, null, null], "600 K": [null, null, null, null], "900 K": [null, null, null, null]}, "third": {"300 K": [null, null, null, null], "600 K": [null, null, null, null], "900 K": [null, null, null, null]}}, "fermi_level_below_the_valence_band_top_eV": {"300 K": [-0.17, -0.11, -0.05, 0.03], "600 K": [-0.37, -0.25, -0.13, 0.01], "900 K": [-0.59, -0.41, -0.23, -0.03]}, "conductivity_mass_in_electron_masses": {"300 K": [3.6, 3.6, 3.6, 3.8], "600 K": [4.0, 4.0, 4.0, 4.2], "900 K": [4.7, 4.7, 4.8, 5.1]}, "seebeck_mass_in_electron_masses": {"300 K": [6.4, 6.4, 6.3, 5.1], "600 K": [4.0, 4.0, 3.9, 3.3], "900 K": [3.0, 3.0, 2.9, 2.5]}, "highest_power_factor_over_relaxation_time_1e10_W_per_m_K2_s": {"300 K": 15, "600 K": 17, "900 K": 17}, "doping_at_that_power_factor_per_cm3": {"300 K": 5e+20, "600 K": 7e+20, "900 K": 8e+20}, "seebeck_coefficient_at_that_power_factor_microvolt_per_K": {"300 K": 187, "600 K": 194, "900 K": 197}, "gap_of_these_bands_eV": 6.24}, "structure": {"cell": {"a": 14.256, "b": 6.641, "c": 10.225, "beta": 122.16}, "sites": [["Lu", "8f", 0.0371, 0.2438, 0.4675], ["Lu", "8f", 0.1408, 0.1225, 0.8371], ["Si", "8f", 0.1823, 0.4076, 0.3067], ["O", "8f", 0.0177, 0.0969, 0.8976], ["O", "8f", 0.0889, 0.4918, 0.1367], ["O", "8f", 0.1203, 0.2108, 0.325], ["O", "8f", 0.2018, 0.1502, 0.6769], ["O", "8f", 0.202, 0.4281, 0.9367]], "relaxed_in": "r²SCAN", "starting_structure": "a measured one from the Crystallography Open Database"}, "ground_state": {"method": "r²SCAN", "program": "dft", "energy_above_hull_meV_per_atom": 0, "magnetic_order": "none"}, "notes_on_the_results": {"notes": ["The bands are r²SCAN's, corrected by a fit to HSE06's own levels at 48 k-points. Near the edges the fit misses a point that is left out of it by about 8 meV, on average.", "The bands have a gap of 6.24 eV, against a gap of 4.90 eV in r²SCAN with spin–orbit coupling.", "Within 0.3 eV of their top, the valence bands have maxima at Γ (one valley).", "The sums count the calculated bands' states within 1.2 eV of the band edges, with BoltzTraP2's limit on the Fermi function's argument (fd._FD_XMAX) set to 60. For the second set, our script finds the mean squared velocity at each energy in bins of 0.005 meV, on up to eight randomly shifted k-meshes.", "BoltzTraP2 interpolated the bands from 536 k-points that symmetry leaves distinct, and misses further points near the edges by about 1 meV. The crystal's lattice planes lie up to 8.7 Å apart, so each k-point near a band edge was put on a line of 12 across the zone, at right angles to those planes. As a check, the sums were repeated with lines of half as many, and with a Fourier series that is smoother from one line to the next, each time with other random shifts. That changes the given tables of Seebeck coefficients and conductivities by 4% or less, with a coefficient's size taken as at least 86 μV/K and at most 500. Any that it changes by over 5%, or doesn't give, is null, as is an axis's coefficient wherever its conductivity is. So is any mass or power factor that rests on one, or itself changes by over 10%, or whose best doping isn't settled. The values along an axis are null wherever it conducts under 2% as well as the best, since the fit's errors of a few meV can exceed the bands' own dispersion along it.", "The values without an axis are for grains of all orientations side by side. In so low a symmetry the axes are the conductivity's principal ones, which are found anew at each doping and temperature. It can conduct under 5% as well along the second and along the third as it does at best, so the coefficient there is of little use.", "The remaining notes are on the crystal's structure and ground state.", "An estimate puts this formula's other structure higher. It rests on a stored DFT result in the DFT code's r²SCAN."]}, "run_times": {"this_property": ["r²SCAN+SOC single point with band energies, 16 runs (32 atoms, 30 k-points): from 40 s (bands at 6 k-points) to 4.4 min (bands at 44 k-points) on 16 vCPUs, summing to 29 min.", "Gaussian-process model of a hybrid's correction to the bands, 4 runs: 1 to 2 s each on 4 vCPUs, summing to 6 s.", "HSE06+SOC single point with band energies, 7 runs (32 atoms, 12 k-points, bands at 6 k-points, light settings): 3.6 to 5.9 min each on 32 vCPUs (AMD EPYC), summing to 29 min.", "BoltzTraP2, band interpolation and Boltzmann transport, 3 runs (32 atoms, 33 bands): from 47 s to 64 s (both of those: 536 irreducible k-points) on 4 vCPUs (AMD EPYC), summing to 2.8 min.", "BoltzTraP2, band interpolation and search for valleys (32 atoms, 33 bands, 231 irreducible k-points): 3 s on 4 vCPUs (AMD EPYC).", "Together these used 23 vCPU-hours."]}}